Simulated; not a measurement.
{"formula": "MgAl2O4", "space_group": "Fd-3m", "property": "lattice thermal conductivity", "of": {"temperature_K": 300}, "method": {"name": "the phonons' Boltzmann equation with three-phonon, four-phonon and isotope scattering, and wave-like tunnelling between branches, on forces from r²SCAN", "program": "The DFT code, phono3py 4.13 and FourPhonon 1.3, with our own scripts for the force constants", "known_error": "In our test of r²SCAN near 300 K on 44 crystals that are bonded in three dimensions, it lay typically 13% above single crystals' measured values and 50% above polycrystals', and one in ten was off by a factor of 2."}, "notes": ["The crystal is taken as perfectly ordered, and any mixing of its elements on one kind of site, as in a solid solution, would usually lower the conductivity, and greatly if their masses differ widely.", "The conductivity is a mean over directions, for the perfect lattice as it is at 0 K, whether or not that survives to this temperature.", "The force constants were fitted to the forces in 44 randomly displaced supercells, with Born charges found by perturbation theory with r²SCAN.", "The strongest bonds set the cubic forces' share, which says little of a loosely held atom.", "The carriers' medians are weighted by the heat that each mode carries, and that of the free path needn't be the product of the other two. These medians follow whichever modes still carry the heat, so more scattering can raise them.", "Branches are counted from the lowest at each wavevector.", "The phonons' mesh has 729 wavevectors, and a listed mode's share of the heat is that of all its equivalent wavevectors together. The modes nearest Γ also stand for the longer waves that the mesh misses, so their shares, and those of the lowest frequencies, depend on the mesh.", "Tunnelling between branches is in the conductivity, and is left out of the shares of the heat and of the medians. Tunnelling isn't calculated again for any figure in grains, with one isotope or without four-phonon scattering.", "The grains' walls are taken to scatter every phonon.", "Wavevectors q are in the reciprocal axes of the conventional cell.", "The remaining notes are on the crystal's structure and ground state.", "The gap in r²SCAN is typically 20 to 30% too narrow, by our tests."], "values": {"conductivity_W_per_m_K": 36, "isotopically_pure_conductivity_W_per_m_K": 36, "conductivity_in_100_nm_grains_W_per_m_K": 19, "lattice_thermal_diffusivity_mm2_per_s": 12, "isochoric_heat_capacity_MJ_per_m3_K": 2.89, "heat_carriers": {"median_free_path_nm": 87, "median_speed_km_per_s": 5.8, "median_lifetime_ps": 13, "percent_of_heat_capacity_that_carries_half_the_heat": 1.3}, "frequency_below_which_heat_is_carried_cm-1": {"50%": 129, "90%": 369}, "percent_of_heat_by_frequency_cm-1": {"0 to 50": 7, "50 to 100": 31, "100 to 150": 24, "150 to 200": 16, "200 to 250": 5, "250 to 300": 3, "300 to 350": 3, "350 to 400": 3, "400 to 450": 2, "450 to 500": 2, "over 500": 3}, "percent_of_heat_by_branch": {"1": 25, "2": 32, "3": 25, "4": 1, "5": 1, "6": 2, "7 to 42": 14}, "modes_that_carry_the_most_heat": [{"branch": 3, "at": "q = (1/9, 1/9, 1/9)", "equivalent_wavevectors": 8, "frequency_cm-1": 84, "speed_km_per_s": 10, "lifetime_ps": 43, "percent_of_heat": 8.4}, {"branch": 3, "at": "q = (1/3, 1/9, 1/9)", "equivalent_wavevectors": 24, "frequency_cm-1": 147, "speed_km_per_s": 9.4, "lifetime_ps": 12, "percent_of_heat": 3.9}, {"branch": 2, "at": "q = (1/3, 1/9, 1/9)", "equivalent_wavevectors": 24, "frequency_cm-1": 91, "speed_km_per_s": 5.8, "lifetime_ps": 27, "percent_of_heat": 3.4}, {"branch": 1, "at": "q = (2/9, 0, 0)", "equivalent_wavevectors": 6, "frequency_cm-1": 60, "speed_km_per_s": 6.3, "lifetime_ps": 65, "percent_of_heat": 3.3}, {"branch": 2, "at": "q = (2/9, 0, 0)", "equivalent_wavevectors": 6, "frequency_cm-1": 60, "speed_km_per_s": 6.3, "lifetime_ps": 65, "percent_of_heat": 3.3}, {"branch": 1, "at": "q = (1/9, 1/9, 1/9)", "equivalent_wavevectors": 8, "frequency_cm-1": 40, "speed_km_per_s": 5.0, "lifetime_ps": 74, "percent_of_heat": 3.3}, {"branch": 2, "at": "q = (1/9, 1/9, 1/9)", "equivalent_wavevectors": 8, "frequency_cm-1": 40, "speed_km_per_s": 5.0, "lifetime_ps": 74, "percent_of_heat": 3.3}, {"branch": 1, "at": "q = (1/3, 1/9, 1/9)", "equivalent_wavevectors": 24, "frequency_cm-1": 82, "speed_km_per_s": 6.2, "lifetime_ps": 21, "percent_of_heat": 3.1}], "heat_capacity_weighted_anharmonic_linewidth_percent_of_frequency": 0.77, "cubic_forces_at_classical_thermal_displacements_percent_of_harmonic": 12, "four_phonon_percent_of_heat_carrying_phonons_scattering": 3, "tunnelling_percent_of_conductivity": 3}, "measured": ["The measured thermal conductivity of the lattice is 19 W/(m K), on a single crystal (quoted by Sanghera et al., Materials, 2012).", "Defects scatter too, so a real sample's value tends to lie below a perfect crystal's.", "Measured: thermal conductivity 14.6 W/(m K) (spinel, 300 K)."], "structure": {"origin_choice": 2, "cell": {"a": 8.084}, "sites": [["Mg", "8a", 0.125, 0.125, 0.125], ["Al", "16d", 0.5, 0.5, 0.5], ["O", "32e", 0.2636, 0.2636, 0.2636]], "relaxed_in": "r²SCAN", "starting_structure": "a measured one from the Crystallography Open Database"}, "ground_state": {"method": "r²SCAN", "program": "dft", "energy_above_hull_meV_per_atom": 0, "magnetic_order": "none"}, "notes_on_the_results": {"notes": ["The conductivity would be 3% higher without four-phonon scattering, and unchanged in the relaxation-time approximation.", "Our own correction for the longest sound waves, which phono3py's mesh samples poorly, gives 12% of the conductivity.", "A separate calculation of its harmonic spectrum, by frozen waves, found no imaginary mode at its own wavevectors."]}, "run_times": {"this_property": ["Drawing of randomly displaced supercells: 1 s on 4 vCPUs (Intel Xeon).", "r²SCAN single point, 16 runs: from 8 s (42 atoms, 9 k-points) to 21 s (56 atoms, 9 k-points) on 4 vCPUs, summing to 3.8 min.", "r²SCAN single point, 32 runs: from 4 s (42 atoms, 18 k-points) to 17 s (70 atoms, 9 k-points) on 16 vCPUs, summing to 4.4 min.", "r²SCAN DFPT permittivity and Born charges with their ground state (14 atoms, 4×4×4 k-mesh, 4×4×4 k-mesh for the field's response in a reduced basis): 45 s on 4 vCPUs (Intel Xeon).", "phono3py and FourPhonon, phonon Boltzmann transport with three-phonon scattering and randomly sampled four-phonon processes, after a fit of force constants to given forces (14 atoms, 729 three-phonon q-points): 94 s on 16 vCPUs (AMD EPYC).", "Together these used 1.9 vCPU-hours."]}}